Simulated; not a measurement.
{"material": "amorphous Al₀.₇Si₀.₃O₁.₂N₀.₃ on 4H-SiC", "family": "amorphous insulators on GaN and silicon carbide", "design": {"channel": "4H-SiC", "host": "Al", "guest": "Si", "share": 0.3, "nitrogen": 0.2}, "what": "one periodic stack of amorphous Al₀.₇Si₀.₃O₁.₂N₀.₃ and 4H-SiC(0001), with two interfaces", "formula": "Al32C120H24N16O64Si134", "method": "Quenched from the melt with the learned potential PET-MAD, and partly relaxed in r²SCAN with the channel's inner planes held. The barriers use this stack's line-up, HSE06 edges for the channel, and dielectric-dependent PBE0 edges for the vibrating glass. The channel is two mirrored halves, whose backs are capped with hydrogen and face each other across a gap.", "check_against_measurements": {"summary": "Barriers for holes were compared with 18 photoemission values from three groups, mostly of simple oxides on GaN. A change of insulator within one group's values was 0.63 eV off, against 1.03 eV for predicting no change, but among the metal oxides alone it was hardly better than predicting no change. Barriers for electrons failed the same check (1.6 eV off, no better than no change), and oxynitrides, the interface's own dipole and the other properties are unchecked.", "properties": {"barrier for holes": {"bar": "missed, with an error in a change of 0.63 eV, where 0.5 was allowed and predicting no change gives 1.03", "least_change_taken_as_resolved": "0.65 eV"}}, "failed": {"barrier for electrons": "an error in a change of 1.63 eV, against a bar of 0.50 and 1.60 for predicting no change"}}, "known_limit": "Against 12 measured cases on GaN and SiC, ten of this method's conduction edges were within about 0.8 eV, as often high as low. MgO's was about 3 eV too low, and that of an oxide of Al and Ti 1.5 eV too high. So a change in the barrier for electrons between insulators was no better than predicting none.", "caveats": ["By our own rule, a cell is partly crystallised if its cations' strongest Bragg peak is over half a perfect crystal's. Glassy ones have 0.15 to 0.4 of it, and some lie between.", "The hybrid's gaps of these glasses can miss those of real films by about 2 eV either way. Silica's is 9.9 eV against a measured 8.9 (Afanas'ev and Stesmans, 2000), and MgO's barriers on GaN are 2.3 eV for holes and 0.1 for electrons, against a measured 1.2 and 2.8 (Supardan and colleagues, 2019)."], "against_photoemission": "This very pair wasn't compared. In the check's Al₂O₃ on 4H-SiC, the insulator's conduction edge over the channel's valence edge is 0.82 eV below one group's measured value, and the barrier for holes is 0.71 eV above one group's measured value. Nitrogen moves the valence edge, and this design may miss by another amount.", "quench_ps": 13.8, "partly_crystallised": false, "strongest_bragg_peak_of_the_cations": 0.279, "barriers_ev": {"electrons": 0.31, "holes": 3.011}, "r2scan_gap_at_one_k_point_ev": 2.366, "largest_force_left_ev_angstrom": 0.124, "structure_from_learned_potential": {"lattice_angstrom": [[9.228, 5.328, 0.0], [-9.228, 5.328, 0.0], [0.0, 0.0, 44.663]], "sites_fractional": [["Si", 0.9966, 0.5026, 0.6168], ["Si", 0.1702, 0.8438, 0.6139], ["Si", 0.0036, 0.0011, 0.6137], ["Si", 0.1749, 0.3384, 0.6172], ["Si", 0.3372, 0.6706, 0.6146], ["Si", 0.3364, 0.1728, 0.6109], ["Si", 0.5033, 0.509, 0.6118], ["Si", 0.6722, 0.8412, 0.614], ["Si", 0.503, 0.0027, 0.6131], ["Si", 0.6691, 0.3371, 0.6122], ["Si", 0.8322, 0.67, 0.6119], ["Si", 0.8391, 0.1743, 0.6154], ["C", 0.1676, 0.6707, 0.6026], ["C", 0.3369, 0.0055, 0.5984], ["C", 0.1681, 0.1709, 0.5997], ["C", 0.334, 0.5043, 0.5996], ["C", 0.5023, 0.8353, 0.5997], ["C", 0.5034, 0.3409, 0.5986], ["C", 0.6693, 0.6741, 0.5985], ["C", 0.8379, 0.0074, 0.6003], ["C", 0.672, 0.1706, 0.5994], ["C", 0.8357, 0.5041, 0.5994], ["C", 0.001, 0.835, 0.5988], ["C", 0.0056, 0.3403, 0.6023], ["Si", 0.1665, 0.6669, 0.5584], ["Si", 0.3337, 0.0006, 0.5568], ["Si", 0.1664, 0.1676, 0.5574], ["Si", 0.3327, 0.5004, 0.5574], ["Si", 0.5003, 0.8333, 0.5574], ["Si", 0.5006, 0.3346, 0.5566], ["Si", 0.667, 0.6683, 0.5567], ["Si", 0.8339, 0.0016, 0.5577], ["Si", 0.6681, 0.167, 0.5573], ["Si", 0.8342, 0.5005, 0.5572], ["Si", 0.0002, 0.8337, 0.557], ["Si", 0.0011, 0.3347, 0.5586], ["C", 0.1667, 0.5, 0.5432], ["C", 0.3333, 0.8333, 0.5432], ["C", 0.1667, 1.0, 0.5432], ["C", 0.3333, 0.3333, 0.5432], ["C", 0.5, 0.6667, 0.5432], ["C", 0.5, 0.1667, 0.5432], ["C", 0.6667, 0.5, 0.5432], ["C", 0.8333, 0.8333, 0.5432], ["C", 0.6667, 1.0, 0.5432], ["C", 0.8333, 0.3333, 0.5432], ["C", 0.0, 0.6667, 0.5432], ["C", 0.0, 0.1667, 0.5432], ["Si", 0.1667, 0.5, 0.5008], ["Si", 0.3333, 0.8333, 0.5008], ["Si", 0.1667, 1.0, 0.5008], ["Si", 0.3333, 0.3333, 0.5008], ["Si", 0.5, 0.6667, 0.5008], ["Si", 0.5, 0.1667, 0.5008], ["Si", 0.6667, 0.5, 0.5008], ["Si", 0.8333, 0.8333, 0.5008], ["Si", 0.6667, 1.0, 0.5008], ["Si", 0.8333, 0.3333, 0.5008], ["Si", 0.0, 0.6667, 0.5008], ["Si", 0.0, 0.1667, 0.5008], ["C", 0.1667, 0.6667, 0.4867], ["C", 0.3333, 0.0, 0.4867], ["C", 0.1667, 0.1667, 0.4867], ["C", 0.3333, 0.5, 0.4867], ["C", 0.5, 0.8333, 0.4867], ["C", 0.5, 0.3333, 0.4867], ["C", 0.6667, 0.6667, 0.4867], ["C", 0.8333, 0.0, 0.4867], ["C", 0.6667, 0.1667, 0.4867], ["C", 0.8333, 0.5, 0.4867], ["C", 0.0, 0.8333, 0.4867], ["C", 0.0, 0.3333, 0.4867], ["Si", 0.1667, 0.6667, 0.4444], ["Si", 0.3333, 0.0, 0.4444], ["Si", 0.1667, 0.1667, 0.4444], ["Si", 0.3333, 0.5, 0.4444], ["Si", 0.5, 0.8333, 0.4444], ["Si", 0.5, 0.3333, 0.4444], ["Si", 0.6667, 0.6667, 0.4444], ["Si", 0.8333, 0.0, 0.4444], ["Si", 0.6667, 0.1667, 0.4444], ["Si", 0.8333, 0.5, 0.4444], ["Si", 0.0, 0.8333, 0.4444], ["Si", 0.0, 0.3333, 0.4444], ["C", 1.0, 0.5, 0.4305], ["C", 0.1667, 0.8333, 0.4305], ["C", 0.0, 0.0, 0.4305], ["C", 0.1667, 0.3333, 0.4305], ["C", 0.3333, 0.6667, 0.4305], ["C", 0.3333, 0.1667, 0.4305], ["C", 0.5, 0.5, 0.4305], ["C", 0.6667, 0.8333, 0.4305], ["C", 0.5, 1.0, 0.4305], ["C", 0.6667, 0.3333, 0.4305], ["C", 0.8333, 0.6667, 0.4305], ["C", 0.8333, 0.1667, 0.4305], ["Si", 1.0, 0.5, 0.3881], ["Si", 0.1667, 0.8333, 0.3881], ["Si", 0.0, 0.0, 0.3881], ["Si", 0.1667, 0.3333, 0.3881], ["Si", 0.3333, 0.6667, 0.3881], ["Si", 0.3333, 0.1667, 0.3881], ["Si", 0.5, 0.5, 0.3881], ["Si", 0.6667, 0.8333, 0.3881], ["Si", 0.5, 1.0, 0.3881], ["Si", 0.6667, 0.3333, 0.3881], ["Si", 0.8333, 0.6667, 0.3881], ["Si", 0.8333, 0.1667, 0.3881], ["C", 0.1667, 0.6667, 0.374], ["C", 0.3333, 0.0, 0.374], ["C", 0.1667, 0.1667, 0.374], ["C", 0.3333, 0.5, 0.374], ["C", 0.5, 0.8333, 0.374], ["C", 0.5, 0.3333, 0.374], ["C", 0.6667, 0.6667, 0.374], ["C", 0.8333, 0.0, 0.374], ["C", 0.6667, 0.1667, 0.374], ["C", 0.8333, 0.5, 0.374], ["C", 0.0, 0.8333, 0.374], ["C", 0.0, 0.3333, 0.374], ["H", 0.1667, 0.6667, 0.35], ["H", 0.3333, 0.0, 0.35], ["H", 0.1667, 0.1667, 0.35], ["H", 0.3333, 0.5, 0.35], ["H", 0.5, 0.8333, 0.35], ["H", 0.5, 0.3333, 0.35], ["H", 0.6667, 0.6667, 0.35], ["H", 0.8333, 0.0, 0.35], ["H", 0.6667, 0.1667, 0.35], ["H", 0.8333, 0.5, 0.35], ["H", 0.0, 0.8333, 0.35], ["H", 0.0, 0.3333, 0.35], ["Si", 0.001, 0.5016, 0.9994], ["Si", 0.1684, 0.8329, 0.9991], ["Si", 0.9939, 0.9979, 0.9984], ["Si", 0.167, 0.3273, 0.0001], ["Si", 0.327, 0.661, 0.9998], ["Si", 0.3288, 0.1628, 0.9998], ["Si", 0.4956, 0.4999, 0.0009], ["Si", 0.6623, 0.8262, 0.9974], ["Si", 0.4966, 0.0019, 0.0002], ["Si", 0.6658, 0.336, 0.9995], ["Si", 0.831, 0.6601, 0.9989], ["Si", 0.8264, 0.1609, 0.9992], ["C", 0.1644, 0.666, 0.0144], ["C", 0.3321, 0.9997, 0.0145], ["C", 0.1631, 0.1616, 0.0141], ["C", 0.3281, 0.4964, 0.0152], ["C", 0.4968, 0.8319, 0.012], ["C", 0.4965, 0.3313, 0.0133], ["C", 0.6661, 0.6647, 0.0138], ["C", 0.8273, 0.9953, 0.0136], ["C", 0.6639, 0.1673, 0.0139], ["C", 0.8332, 0.4975, 0.0143], ["C", 0.998, 0.8311, 0.012], ["C", 0.9979, 0.3301, 0.0121], ["Si", 0.1661, 0.6666, 0.0563], ["Si", 0.3333, 1.0, 0.0565], ["Si", 0.166, 0.1657, 0.0563], ["Si", 0.3322, 0.4993, 0.0567], ["Si", 0.4998, 0.8333, 0.0555], ["Si", 0.4994, 0.3329, 0.056], ["Si", 0.6672, 0.667, 0.056], ["Si", 0.8321, 0.9987, 0.0558], ["Si", 0.6663, 0.1669, 0.0563], ["Si", 0.8334, 0.4997, 0.0563], ["Si", 0.9994, 0.8329, 0.0553], ["Si", 0.9997, 0.3328, 0.0556], ["C", 0.1667, 0.5, 0.0703], ["C", 0.3333, 0.8333, 0.0703], ["C", 0.1667, 1.0, 0.0703], ["C", 0.3333, 0.3333, 0.0703], ["C", 0.5, 0.6667, 0.0703], ["C", 0.5, 0.1667, 0.0703], ["C", 0.6667, 0.5, 0.0703], ["C", 0.8333, 0.8333, 0.0703], ["C", 0.6667, 1.0, 0.0703], ["C", 0.8333, 0.3333, 0.0703], ["C", 0.0, 0.6667, 0.0703], ["C", 0.0, 0.1667, 0.0703], ["Si", 0.1667, 0.5, 0.1127], ["Si", 0.3333, 0.8333, 0.1127], ["Si", 0.1667, 1.0, 0.1127], ["Si", 0.3333, 0.3333, 0.1127], ["Si", 0.5, 0.6667, 0.1127], ["Si", 0.5, 0.1667, 0.1127], ["Si", 0.6667, 0.5, 0.1127], ["Si", 0.8333, 0.8333, 0.1127], ["Si", 0.6667, 1.0, 0.1127], ["Si", 0.8333, 0.3333, 0.1127], ["Si", 0.0, 0.6667, 0.1127], ["Si", 0.0, 0.1667, 0.1127], ["C", 0.1667, 0.6667, 0.1269], ["C", 0.3333, 0.0, 0.1269], ["C", 0.1667, 0.1667, 0.1269], ["C", 0.3333, 0.5, 0.1269], ["C", 0.5, 0.8333, 0.1269], ["C", 0.5, 0.3333, 0.1269], ["C", 0.6667, 0.6667, 0.1269], ["C", 0.8333, 0.0, 0.1269], ["C", 0.6667, 0.1667, 0.1269], ["C", 0.8333, 0.5, 0.1269], ["C", 0.0, 0.8333, 0.1269], ["C", 0.0, 0.3333, 0.1269], ["Si", 0.1667, 0.6667, 0.1691], ["Si", 0.3333, 0.0, 0.1691], ["Si", 0.1667, 0.1667, 0.1691], ["Si", 0.3333, 0.5, 0.1691], ["Si", 0.5, 0.8333, 0.1691], ["Si", 0.5, 0.3333, 0.1691], ["Si", 0.6667, 0.6667, 0.1691], ["Si", 0.8333, 0.0, 0.1691], ["Si", 0.6667, 0.1667, 0.1691], ["Si", 0.8333, 0.5, 0.1691], ["Si", 0.0, 0.8333, 0.1691], ["Si", 0.0, 0.3333, 0.1691], ["C", 1.0, 0.5, 0.1831], ["C", 0.1667, 0.8333, 0.1831], ["C", 0.0, 0.0, 0.1831], ["C", 0.1667, 0.3333, 0.1831], ["C", 0.3333, 0.6667, 0.1831], ["C", 0.3333, 0.1667, 0.1831], ["C", 0.5, 0.5, 0.1831], ["C", 0.6667, 0.8333, 0.1831], ["C", 0.5, 1.0, 0.1831], ["C", 0.6667, 0.3333, 0.1831], ["C", 0.8333, 0.6667, 0.1831], ["C", 0.8333, 0.1667, 0.1831], ["Si", 1.0, 0.5, 0.2255], ["Si", 0.1667, 0.8333, 0.2255], ["Si", 0.0, 0.0, 0.2255], ["Si", 0.1667, 0.3333, 0.2255], ["Si", 0.3333, 0.6667, 0.2255], ["Si", 0.3333, 0.1667, 0.2255], ["Si", 0.5, 0.5, 0.2255], ["Si", 0.6667, 0.8333, 0.2255], ["Si", 0.5, 1.0, 0.2255], ["Si", 0.6667, 0.3333, 0.2255], ["Si", 0.8333, 0.6667, 0.2255], ["Si", 0.8333, 0.1667, 0.2255], ["C", 0.1667, 0.6667, 0.2396], ["C", 0.3333, 0.0, 0.2396], ["C", 0.1667, 0.1667, 0.2396], ["C", 0.3333, 0.5, 0.2396], ["C", 0.5, 0.8333, 0.2396], ["C", 0.5, 0.3333, 0.2396], ["C", 0.6667, 0.6667, 0.2396], ["C", 0.8333, 0.0, 0.2396], ["C", 0.6667, 0.1667, 0.2396], ["C", 0.8333, 0.5, 0.2396], ["C", 0.0, 0.8333, 0.2396], ["C", 0.0, 0.3333, 0.2396], ["H", 0.1667, 0.6667, 0.2636], ["H", 0.3333, 0.0, 0.2636], ["H", 0.1667, 0.1667, 0.2636], ["H", 0.3333, 0.5, 0.2636], ["H", 0.5, 0.8333, 0.2636], ["H", 0.5, 0.3333, 0.2636], ["H", 0.6667, 0.6667, 0.2636], ["H", 0.8333, 0.0, 0.2636], ["H", 0.6667, 0.1667, 0.2636], ["H", 0.8333, 0.5, 0.2636], ["H", 0.0, 0.8333, 0.2636], ["H", 0.0, 0.3333, 0.2636], ["Al", 0.8845, 0.7389, 0.7861], ["O", 0.5426, 0.0888, 0.7525], ["Al", 0.3191, 0.9849, 0.9408], ["N", 0.1962, 0.8637, 0.8599], ["O", 0.2214, 0.8447, 0.7495], ["O", 0.8497, 0.4509, 0.7036], ["Al", 0.5486, 0.8113, 0.7307], ["Al", 0.1163, 0.3211, 0.8222], ["O", 0.5592, 0.8165, 0.8122], ["O", 0.4987, 0.0371, 0.9617], ["O", 0.6394, 0.1614, 0.9124], ["N", 0.9934, 0.7655, 0.6959], ["O", 0.2565, 0.3079, 0.8052], ["N", 0.9835, 0.017, 0.9602], ["O", 0.7231, 0.311, 0.8472], ["Al", 0.5027, 0.8465, 0.8869], ["O", 0.2018, 0.3774, 0.8556], ["O", 0.3214, 0.6963, 0.873], ["Si", 0.2453, 0.2601, 0.7684], ["O", 0.0604, 0.8765, 0.8113], ["O", 0.1182, 0.4644, 0.9151], ["Al", 0.3629, 0.514, 0.6725], ["O", 0.5683, 0.9978, 0.8606], ["O", 0.3582, 0.6738, 0.6525], ["O", 0.1947, 0.8454, 0.9633], ["O", 0.8638, 0.1786, 0.8688], ["O", 0.1407, 0.6833, 0.8038], ["Al", 0.6595, 0.6715, 0.671], ["Si", 0.2345, 0.7789, 0.8875], ["Al", 0.3157, 0.5212, 0.8795], ["O", 0.3873, 0.5423, 0.9159], ["Al", 0.9207, 0.0155, 0.7428], ["O", 0.8204, 0.8476, 0.8087], ["O", 0.8551, 0.4673, 0.9168], ["Si", 0.6634, 0.1762, 0.9481], ["Al", 0.9825, 0.5052, 0.7911], ["O", 0.963, 0.4917, 0.6539], ["N", 0.0022, 0.9927, 0.6517], ["Al", 0.8538, 0.0107, 0.6686], ["O", 0.6575, 0.3233, 0.6484], ["O", 0.5167, 0.69, 0.6974], ["O", 0.3524, 0.1811, 0.648], ["Al", 0.5275, 0.959, 0.8213], ["Si", 0.1949, 0.8442, 0.822], ["O", 0.6018, 0.7598, 0.8896], ["N", 0.6792, 0.8482, 0.6536], ["O", 0.8228, 0.0032, 0.9109], ["O", 0.6694, 0.5378, 0.6946], ["O", 0.5118, 0.5358, 0.6486], ["O", 0.3863, 0.4114, 0.7582], ["O", 0.0168, 0.5155, 0.9628], ["Al", 0.5673, 0.6402, 0.9367], ["O", 0.0059, 0.0097, 0.8662], ["O", 0.969, 0.1388, 0.8191], ["N", 0.2084, 0.3488, 0.655], ["O", 0.3904, 0.3744, 0.6975], ["Si", 0.5768, 0.105, 0.7153], ["N", 0.7918, 0.1339, 0.9605], ["Al", 0.1977, 0.0329, 0.8755], ["O", 0.5125, 0.9284, 0.7068], ["Si", 0.6745, 0.819, 0.7891], ["Si", 0.0317, 0.3519, 0.7454], ["O", 0.1835, 0.056, 0.6956], ["O", 0.6661, 0.6634, 0.7763], ["Si", 0.7122, 0.4527, 0.8327], ["N", 0.72, 0.9421, 0.7589], ["O", 0.8554, 0.1765, 0.6539], ["Al", 0.0441, 0.7962, 0.7346], ["O", 0.746, 0.1747, 0.7088], ["Si", 0.0815, 0.9163, 0.6742], ["O", 0.9609, 0.8791, 0.7558], ["O", 0.5537, 0.3986, 0.8133], ["N", 0.671, 0.8238, 0.9583], ["N", 0.6552, 0.5546, 0.9163], ["O", 0.0393, 0.3624, 0.7094], ["N", 0.0738, 0.2179, 0.7558], ["N", 0.8638, 0.3263, 0.7615], ["O", 0.1674, 0.8669, 0.6498], ["N", 0.4999, 0.0008, 0.6508], ["O", 0.4875, 0.51, 0.9654], ["Al", 0.2465, 0.2193, 0.6756], ["O", 0.1832, 0.3199, 0.9626], ["Al", 0.2547, 0.7109, 0.7691], ["Si", 0.9538, 0.1067, 0.889], ["O", 0.6255, 0.4136, 0.7449], ["Al", 0.1563, 0.1401, 0.9406], ["Al", 0.6285, 0.608, 0.8801], ["O", 0.3768, 0.8909, 0.9089], ["Al", 0.6891, 0.1777, 0.8764], ["N", 0.6734, 0.3341, 0.9604], ["Al", 0.3521, 0.0156, 0.768], ["Al", 0.8806, 0.5888, 0.6777], ["Al", 0.5073, 0.8485, 0.669], ["Al", 0.2503, 0.4851, 0.9425], ["O", 0.9309, 0.6285, 0.7574], ["O", 0.8375, 0.537, 0.8064], ["O", 0.2225, 0.0368, 0.9143], ["O", 0.8098, 0.659, 0.6488], ["Al", 0.5518, 0.471, 0.7756], ["O", 0.4618, 0.5094, 0.8599], ["O", 0.738, 0.5783, 0.8549], ["Si", 0.5441, 0.3828, 0.7094], ["N", 0.5136, 0.2111, 0.7017], ["O", 0.1002, 0.6913, 0.9094], ["Si", 0.8172, 0.9876, 0.9477], ["Si", 0.0227, 0.5344, 0.9265], ["Al", 0.8907, 0.3213, 0.6853], ["Al", 0.976, 0.9787, 0.827], ["O", 0.6937, 0.1111, 0.8067], ["O", 0.4171, 0.735, 0.7573], ["Al", 0.371, 0.3451, 0.8396], ["O", 0.9938, 0.386, 0.818], ["N", 0.3614, 0.9409, 0.8046], ["Al", 0.8114, 0.4486, 0.7413], ["O", 0.8708, 0.9951, 0.706], ["O", 0.2838, 0.1321, 0.7662], ["O", 0.3078, 0.1422, 0.9627], ["O", 0.8256, 0.6291, 0.9629], ["O", 0.1266, 0.5161, 0.763], ["Al", 0.8493, 0.214, 0.829], ["Si", 0.7422, 0.4963, 0.9379], ["Al", 0.5028, 0.1663, 0.6621], ["O", 0.0995, 0.1981, 0.9074], ["O", 0.3147, 0.6419, 0.9638], ["O", 0.3133, 0.1758, 0.8535], ["Al", 0.7206, 0.1258, 0.7672]]}, "structure_after_r2scan": {"lattice_angstrom": [[9.228, 5.328, 0.0], [-9.228, 5.328, 0.0], [0.0, 0.0, 44.663]], "sites_fractional": [["Si", 0.9958, 0.5001, 0.6167], ["Si", 0.1694, 0.8412, 0.6139], ["Si", 0.0036, 0.999, 0.6139], ["Si", 0.1752, 0.3368, 0.6174], ["Si", 0.3364, 0.6684, 0.6146], ["Si", 0.3359, 0.1705, 0.611], ["Si", 0.5033, 0.5067, 0.6117], ["Si", 0.672, 0.8389, 0.614], ["Si", 0.5024, 0.0002, 0.6133], ["Si", 0.6684, 0.3349, 0.6123], ["Si", 0.8321, 0.6675, 0.612], ["Si", 0.8392, 0.1724, 0.6153], ["C", 0.1672, 0.6687, 0.6028], ["C", 0.3365, 0.0033, 0.5986], ["C", 0.1678, 0.1689, 0.5999], ["C", 0.3341, 0.5028, 0.5997], ["C", 0.502, 0.8334, 0.5998], ["C", 0.5028, 0.3388, 0.5987], ["C", 0.6695, 0.672, 0.5986], ["C", 0.8378, 0.0054, 0.6005], ["C", 0.6715, 0.1685, 0.5995], ["C", 0.8349, 0.5019, 0.5995], ["C", 0.0005, 0.8328, 0.5989], ["C", 0.0056, 0.3384, 0.6024], ["Si", 0.1664, 0.6665, 0.5583], ["Si", 0.3336, 0.0003, 0.5569], ["Si", 0.1664, 0.1673, 0.5575], ["Si", 0.3327, 0.5002, 0.5574], ["Si", 0.5003, 0.833, 0.5574], ["Si", 0.5005, 0.3345, 0.5567], ["Si", 0.6671, 0.668, 0.5567], ["Si", 0.834, 0.0013, 0.5577], ["Si", 0.668, 0.1668, 0.5574], ["Si", 0.834, 0.5002, 0.5572], ["Si", 0.0001, 0.8333, 0.557], ["Si", 0.0012, 0.3344, 0.5585], ["C", 0.1667, 0.5, 0.5432], ["C", 0.3333, 0.8333, 0.5432], ["C", 0.1667, 1.0, 0.5432], ["C", 0.3333, 0.3333, 0.5432], ["C", 0.5, 0.6667, 0.5432], ["C", 0.5, 0.1667, 0.5432], ["C", 0.6667, 0.5, 0.5432], ["C", 0.8333, 0.8333, 0.5432], ["C", 0.6667, 1.0, 0.5432], ["C", 0.8333, 0.3333, 0.5432], ["C", 0.0, 0.6667, 0.5432], ["C", 0.0, 0.1667, 0.5432], ["Si", 0.1667, 0.5, 0.5008], ["Si", 0.3333, 0.8333, 0.5008], ["Si", 0.1667, 1.0, 0.5008], ["Si", 0.3333, 0.3333, 0.5008], ["Si", 0.5, 0.6667, 0.5008], ["Si", 0.5, 0.1667, 0.5008], ["Si", 0.6667, 0.5, 0.5008], ["Si", 0.8333, 0.8333, 0.5008], ["Si", 0.6667, 1.0, 0.5008], ["Si", 0.8333, 0.3333, 0.5008], ["Si", 0.0, 0.6667, 0.5008], ["Si", 0.0, 0.1667, 0.5008], ["C", 0.1667, 0.6667, 0.4867], ["C", 0.3333, 0.0, 0.4867], ["C", 0.1667, 0.1667, 0.4867], ["C", 0.3333, 0.5, 0.4867], ["C", 0.5, 0.8333, 0.4867], ["C", 0.5, 0.3333, 0.4867], ["C", 0.6667, 0.6667, 0.4867], ["C", 0.8333, 0.0, 0.4867], ["C", 0.6667, 0.1667, 0.4867], ["C", 0.8333, 0.5, 0.4867], ["C", 0.0, 0.8333, 0.4867], ["C", 0.0, 0.3333, 0.4867], ["Si", 0.1667, 0.6667, 0.4444], ["Si", 0.3333, 0.0, 0.4444], ["Si", 0.1667, 0.1667, 0.4444], ["Si", 0.3333, 0.5, 0.4444], ["Si", 0.5, 0.8333, 0.4444], ["Si", 0.5, 0.3333, 0.4444], ["Si", 0.6667, 0.6667, 0.4444], ["Si", 0.8333, 0.0, 0.4444], ["Si", 0.6667, 0.1667, 0.4444], ["Si", 0.8333, 0.5, 0.4444], ["Si", 0.0, 0.8333, 0.4444], ["Si", 0.0, 0.3333, 0.4444], ["C", 1.0, 0.5, 0.4305], ["C", 0.1667, 0.8333, 0.4305], ["C", 0.0, 0.0, 0.4305], ["C", 0.1667, 0.3333, 0.4305], ["C", 0.3333, 0.6667, 0.4305], ["C", 0.3333, 0.1667, 0.4305], ["C", 0.5, 0.5, 0.4305], ["C", 0.6667, 0.8333, 0.4305], ["C", 0.5, 1.0, 0.4305], ["C", 0.6667, 0.3333, 0.4305], ["C", 0.8333, 0.6667, 0.4305], ["C", 0.8333, 0.1667, 0.4305], ["Si", 1.0, 0.5, 0.3881], ["Si", 0.1667, 0.8333, 0.3881], ["Si", 0.0, 0.0, 0.3881], ["Si", 0.1667, 0.3333, 0.3881], ["Si", 0.3333, 0.6667, 0.3881], ["Si", 0.3333, 0.1667, 0.3881], ["Si", 0.5, 0.5, 0.3881], ["Si", 0.6667, 0.8333, 0.3881], ["Si", 0.5, 1.0, 0.3881], ["Si", 0.6667, 0.3333, 0.3881], ["Si", 0.8333, 0.6667, 0.3881], ["Si", 0.8333, 0.1667, 0.3881], ["C", 0.1667, 0.6667, 0.374], ["C", 0.3333, 0.0, 0.374], ["C", 0.1667, 0.1667, 0.374], ["C", 0.3333, 0.5, 0.374], ["C", 0.5, 0.8333, 0.374], ["C", 0.5, 0.3333, 0.374], ["C", 0.6667, 0.6667, 0.374], ["C", 0.8333, 0.0, 0.374], ["C", 0.6667, 0.1667, 0.374], ["C", 0.8333, 0.5, 0.374], ["C", 0.0, 0.8333, 0.374], ["C", 0.0, 0.3333, 0.374], ["H", 0.1667, 0.6667, 0.35], ["H", 0.3333, 0.0, 0.35], ["H", 0.1667, 0.1667, 0.35], ["H", 0.3333, 0.5, 0.35], ["H", 0.5, 0.8333, 0.35], ["H", 0.5, 0.3333, 0.35], ["H", 0.6667, 0.6667, 0.35], ["H", 0.8333, 0.0, 0.35], ["H", 0.6667, 0.1667, 0.35], ["H", 0.8333, 0.5, 0.35], ["H", 0.0, 0.8333, 0.35], ["H", 0.0, 0.3333, 0.35], ["Si", 0.0008, 0.5006, 0.9998], ["Si", 0.1678, 0.8316, 0.9994], ["Si", 0.9935, 0.9968, 0.9988], ["Si", 0.1669, 0.3268, 0.0004], ["Si", 0.3267, 0.66, 0.9999], ["Si", 0.3281, 0.162, 0.0003], ["Si", 0.4958, 0.4993, 0.0009], ["Si", 0.6619, 0.8247, 0.9976], ["Si", 0.4962, 0.0007, 0.0006], ["Si", 0.6654, 0.3344, 0.9998], ["Si", 0.8305, 0.6585, 0.9994], ["Si", 0.8264, 0.16, 0.9995], ["C", 0.1645, 0.6651, 0.0145], ["C", 0.3318, 0.9988, 0.0147], ["C", 0.1626, 0.1609, 0.0143], ["C", 0.3286, 0.4958, 0.0152], ["C", 0.4966, 0.8311, 0.0119], ["C", 0.4964, 0.3307, 0.0132], ["C", 0.666, 0.6636, 0.014], ["C", 0.827, 0.9944, 0.0137], ["C", 0.6637, 0.166, 0.014], ["C", 0.833, 0.4963, 0.0145], ["C", 0.9975, 0.83, 0.0121], ["C", 0.9978, 0.3293, 0.0121], ["Si", 0.1661, 0.6664, 0.0563], ["Si", 0.3331, 0.9998, 0.0566], ["Si", 0.1659, 0.1655, 0.0564], ["Si", 0.3321, 0.4991, 0.0567], ["Si", 0.4996, 0.833, 0.0556], ["Si", 0.4993, 0.3327, 0.056], ["Si", 0.6671, 0.6668, 0.056], ["Si", 0.8319, 0.9985, 0.0559], ["Si", 0.6662, 0.1668, 0.0564], ["Si", 0.8334, 0.4994, 0.0564], ["Si", 0.9993, 0.8326, 0.0554], ["Si", 0.9996, 0.3326, 0.0557], ["C", 0.1667, 0.5, 0.0703], ["C", 0.3333, 0.8333, 0.0703], ["C", 0.1667, 1.0, 0.0703], ["C", 0.3333, 0.3333, 0.0703], ["C", 0.5, 0.6667, 0.0703], ["C", 0.5, 0.1667, 0.0703], ["C", 0.6667, 0.5, 0.0703], ["C", 0.8333, 0.8333, 0.0703], ["C", 0.6667, 1.0, 0.0703], ["C", 0.8333, 0.3333, 0.0703], ["C", 0.0, 0.6667, 0.0703], ["C", 0.0, 0.1667, 0.0703], ["Si", 0.1667, 0.5, 0.1127], ["Si", 0.3333, 0.8333, 0.1127], ["Si", 0.1667, 1.0, 0.1127], ["Si", 0.3333, 0.3333, 0.1127], ["Si", 0.5, 0.6667, 0.1127], ["Si", 0.5, 0.1667, 0.1127], ["Si", 0.6667, 0.5, 0.1127], ["Si", 0.8333, 0.8333, 0.1127], ["Si", 0.6667, 1.0, 0.1127], ["Si", 0.8333, 0.3333, 0.1127], ["Si", 0.0, 0.6667, 0.1127], ["Si", 0.0, 0.1667, 0.1127], ["C", 0.1667, 0.6667, 0.1269], ["C", 0.3333, 0.0, 0.1269], ["C", 0.1667, 0.1667, 0.1269], ["C", 0.3333, 0.5, 0.1269], ["C", 0.5, 0.8333, 0.1269], ["C", 0.5, 0.3333, 0.1269], ["C", 0.6667, 0.6667, 0.1269], ["C", 0.8333, 0.0, 0.1269], ["C", 0.6667, 0.1667, 0.1269], ["C", 0.8333, 0.5, 0.1269], ["C", 0.0, 0.8333, 0.1269], ["C", 0.0, 0.3333, 0.1269], ["Si", 0.1667, 0.6667, 0.1691], ["Si", 0.3333, 0.0, 0.1691], ["Si", 0.1667, 0.1667, 0.1691], ["Si", 0.3333, 0.5, 0.1691], ["Si", 0.5, 0.8333, 0.1691], ["Si", 0.5, 0.3333, 0.1691], ["Si", 0.6667, 0.6667, 0.1691], ["Si", 0.8333, 0.0, 0.1691], ["Si", 0.6667, 0.1667, 0.1691], ["Si", 0.8333, 0.5, 0.1691], ["Si", 0.0, 0.8333, 0.1691], ["Si", 0.0, 0.3333, 0.1691], ["C", 1.0, 0.5, 0.1831], ["C", 0.1667, 0.8333, 0.1831], ["C", 0.0, 0.0, 0.1831], ["C", 0.1667, 0.3333, 0.1831], ["C", 0.3333, 0.6667, 0.1831], ["C", 0.3333, 0.1667, 0.1831], ["C", 0.5, 0.5, 0.1831], ["C", 0.6667, 0.8333, 0.1831], ["C", 0.5, 1.0, 0.1831], ["C", 0.6667, 0.3333, 0.1831], ["C", 0.8333, 0.6667, 0.1831], ["C", 0.8333, 0.1667, 0.1831], ["Si", 1.0, 0.5, 0.2255], ["Si", 0.1667, 0.8333, 0.2255], ["Si", 0.0, 0.0, 0.2255], ["Si", 0.1667, 0.3333, 0.2255], ["Si", 0.3333, 0.6667, 0.2255], ["Si", 0.3333, 0.1667, 0.2255], ["Si", 0.5, 0.5, 0.2255], ["Si", 0.6667, 0.8333, 0.2255], ["Si", 0.5, 1.0, 0.2255], ["Si", 0.6667, 0.3333, 0.2255], ["Si", 0.8333, 0.6667, 0.2255], ["Si", 0.8333, 0.1667, 0.2255], ["C", 0.1667, 0.6667, 0.2396], ["C", 0.3333, 0.0, 0.2396], ["C", 0.1667, 0.1667, 0.2396], ["C", 0.3333, 0.5, 0.2396], ["C", 0.5, 0.8333, 0.2396], ["C", 0.5, 0.3333, 0.2396], ["C", 0.6667, 0.6667, 0.2396], ["C", 0.8333, 0.0, 0.2396], ["C", 0.6667, 0.1667, 0.2396], ["C", 0.8333, 0.5, 0.2396], ["C", 0.0, 0.8333, 0.2396], ["C", 0.0, 0.3333, 0.2396], ["H", 0.1667, 0.6667, 0.2636], ["H", 0.3333, 0.0, 0.2636], ["H", 0.1667, 0.1667, 0.2636], ["H", 0.3333, 0.5, 0.2636], ["H", 0.5, 0.8333, 0.2636], ["H", 0.5, 0.3333, 0.2636], ["H", 0.6667, 0.6667, 0.2636], ["H", 0.8333, 0.0, 0.2636], ["H", 0.6667, 0.1667, 0.2636], ["H", 0.8333, 0.5, 0.2636], ["H", 0.0, 0.8333, 0.2636], ["H", 0.0, 0.3333, 0.2636], ["Al", 0.8844, 0.7304, 0.7862], ["O", 0.5422, 0.0812, 0.7524], ["Al", 0.3184, 0.9838, 0.9415], ["N", 0.1969, 0.8571, 0.8602], ["O", 0.2201, 0.8361, 0.75], ["O", 0.8488, 0.4459, 0.7036], ["Al", 0.5477, 0.8036, 0.7306], ["Al", 0.113, 0.3102, 0.8227], ["O", 0.5587, 0.8074, 0.8127], ["O", 0.4981, 0.0367, 0.9619], ["O", 0.6385, 0.1571, 0.9125], ["N", 0.9931, 0.761, 0.6961], ["O", 0.253, 0.298, 0.8052], ["N", 0.9829, 0.0164, 0.9606], ["O", 0.7219, 0.3028, 0.8472], ["Al", 0.5032, 0.8401, 0.8877], ["O", 0.2025, 0.3711, 0.8556], ["O", 0.3225, 0.6903, 0.8732], ["Si", 0.2427, 0.2509, 0.7684], ["O", 0.0579, 0.8656, 0.8118], ["O", 0.1172, 0.4601, 0.9157], ["Al", 0.3635, 0.5105, 0.6724], ["O", 0.5694, 0.9901, 0.861], ["O", 0.3579, 0.6707, 0.6527], ["O", 0.1948, 0.8433, 0.9637], ["O", 0.8634, 0.1727, 0.8689], ["O", 0.1412, 0.6746, 0.8042], ["Al", 0.6596, 0.6675, 0.6709], ["Si", 0.2361, 0.7735, 0.8878], ["Al", 0.3162, 0.5149, 0.8796], ["O", 0.3862, 0.535, 0.9158], ["Al", 0.9188, 0.0061, 0.7426], ["O", 0.819, 0.8383, 0.8089], ["O", 0.8563, 0.4653, 0.917], ["Si", 0.663, 0.1736, 0.9482], ["Al", 0.9826, 0.4962, 0.7915], ["O", 0.9611, 0.4869, 0.6539], ["N", 0.0011, 0.9893, 0.6521], ["Al", 0.8523, 0.0062, 0.6687], ["O", 0.6559, 0.3198, 0.6486], ["O", 0.5154, 0.6828, 0.6976], ["O", 0.3512, 0.1768, 0.6483], ["Al", 0.5265, 0.9501, 0.8216], ["Si", 0.1948, 0.8362, 0.8223], ["O", 0.6007, 0.7515, 0.8908], ["N", 0.6783, 0.8443, 0.6538], ["O", 0.8224, 0.9989, 0.911], ["O", 0.6694, 0.5339, 0.695], ["O", 0.5122, 0.5332, 0.6487], ["O", 0.3841, 0.4025, 0.7585], ["O", 0.0157, 0.5145, 0.9632], ["Al", 0.57, 0.6391, 0.9364], ["O", 0.0044, 0.002, 0.8665], ["O", 0.9659, 0.1285, 0.8196], ["N", 0.2092, 0.3457, 0.6553], ["O", 0.3908, 0.369, 0.6977], ["Si", 0.5769, 0.0989, 0.7151], ["N", 0.7898, 0.1303, 0.9608], ["Al", 0.1979, 0.0261, 0.8759], ["O", 0.5134, 0.9222, 0.7068], ["Si", 0.6732, 0.8101, 0.7893], ["Si", 0.03, 0.3437, 0.7454], ["O", 0.1815, 0.0519, 0.6958], ["O", 0.6639, 0.6544, 0.7765], ["Si", 0.711, 0.4442, 0.8325], ["N", 0.7185, 0.9332, 0.7592], ["O", 0.8556, 0.1729, 0.654], ["Al", 0.0439, 0.7893, 0.7347], ["O", 0.7462, 0.1701, 0.7087], ["Si", 0.0798, 0.9117, 0.6743], ["O", 0.9604, 0.8715, 0.756], ["O", 0.553, 0.3904, 0.8131], ["N", 0.6721, 0.8219, 0.9584], ["N", 0.656, 0.5501, 0.9164], ["O", 0.0385, 0.3579, 0.7096], ["N", 0.0711, 0.2086, 0.7557], ["N", 0.863, 0.3178, 0.7617], ["O", 0.1656, 0.8627, 0.6499], ["N", 0.4995, 0.9973, 0.6512], ["O", 0.4886, 0.5109, 0.9654], ["Al", 0.2453, 0.2151, 0.6755], ["O", 0.1839, 0.3184, 0.9629], ["Al", 0.2536, 0.7021, 0.7692], ["Si", 0.9536, 0.1007, 0.8891], ["O", 0.6254, 0.4068, 0.745], ["Al", 0.1555, 0.1382, 0.941], ["Al", 0.6288, 0.6008, 0.8802], ["O", 0.3786, 0.8849, 0.9091], ["Al", 0.6888, 0.1705, 0.8766], ["N", 0.6746, 0.3317, 0.9606], ["Al", 0.3513, 0.0073, 0.7682], ["Al", 0.8802, 0.5841, 0.6778], ["Al", 0.5071, 0.8445, 0.6688], ["Al", 0.252, 0.4828, 0.9427], ["O", 0.9308, 0.621, 0.7575], ["O", 0.8368, 0.5275, 0.8063], ["O", 0.2231, 0.0326, 0.9145], ["O", 0.8096, 0.6556, 0.6491], ["Al", 0.55, 0.4622, 0.7756], ["O", 0.4617, 0.5016, 0.8601], ["O", 0.737, 0.57, 0.8547], ["Si", 0.5443, 0.3772, 0.7092], ["N", 0.513, 0.2049, 0.7019], ["O", 0.1023, 0.6884, 0.91], ["Si", 0.8172, 0.9859, 0.948], ["Si", 0.023, 0.5313, 0.927], ["Al", 0.8912, 0.318, 0.685], ["Al", 0.9741, 0.9691, 0.8273], ["O", 0.6917, 0.1023, 0.8067], ["O", 0.4158, 0.7263, 0.7571], ["Al", 0.3682, 0.3377, 0.8399], ["O", 0.9921, 0.3766, 0.8183], ["N", 0.3607, 0.9332, 0.8048], ["Al", 0.8114, 0.4413, 0.7414], ["O", 0.8645, 0.9852, 0.7061], ["O", 0.2818, 0.123, 0.7663], ["O", 0.3058, 0.1396, 0.9631], ["O", 0.8237, 0.6262, 0.9633], ["O", 0.1252, 0.5073, 0.7634], ["Al", 0.8466, 0.2052, 0.829], ["Si", 0.7431, 0.4936, 0.9383], ["Al", 0.502, 0.1627, 0.6621], ["O", 0.0991, 0.1937, 0.9074], ["O", 0.3141, 0.6389, 0.9639], ["O", 0.3126, 0.1693, 0.8539], ["Al", 0.7192, 0.1168, 0.7672]]}, "definitions": "The barrier for holes is the channel's valence edge less the insulator's, and that for electrons is the insulator's conduction edge less the channel's. By our own rule, the glass's valence edge passes over one filled level for every 20 anions, which in oxides usually puts it 0.2 to 0.7 eV under the highest, and with nitrogen can put it further. Its conduction edge passes over up to as many empty levels that are spread over fewer than ten atoms.", "run_times": ["r²SCAN and HSE06 on the channel's crystal (8 atoms): 8 s on 16 vCPUs (Intel Xeon).", "melt, quench and vibrations of the glass with PET-MAD, 6 runs (125 atoms): 2,406 to 3,298 s each on 4 vCPUs (AMD EPYC).", "r²SCAN relaxation of the glass in the DFT code, 6 runs (125 atoms): 117 to 375 s each on 16 vCPUs (AMD EPYC, Intel Xeon).", "levels of the glass in the DFT code, once with HSE06 and twice with dielectric-dependent PBE0, 6 runs (125 atoms): 243 to 320 s each on 16 vCPUs (AMD EPYC, Intel Xeon).", "melt and quench of the insulator on the channel with PET-MAD, 10 runs (294 atoms): 1,476 to 3,070 s each on 16 vCPUs (AMD EPYC).", "r²SCAN relaxation of the stack in the DFT code, 10 runs (390 atoms): 144 to 233 s each on 16 vCPUs (AMD EPYC, Intel Xeon)."]}